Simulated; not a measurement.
{"formula": "RbMoO2(AsO4)", "space_group": "Fddd", "property": "electric field gradients and quadrupole couplings", "method": {"name": "r²SCAN", "program": "dft", "known_error": "In our tests on 74 crystals, 83 quadrupole couplings of various elements lay typically 10% from the measured ones, and within 25% four times in five, though small ones can be far off."}, "notes": ["The gradients are for atoms at rest. Vzz is the tensor's principal value of largest size. A coupling is the size of eQVzz/h, for the isotope's tabulated quadrupole moment Q (Stone, IAEA, INDC(NDS)-0833, 2021). A site's number counts its element's sites in the structure's order.", "The remaining notes are on the crystal's structure and ground state.", "In a wide-gap oxide of Ti, V, Nb, Ta, Mo or W, the gap in r²SCAN is typically 0 to 15% below the measured edge of absorption, by our tests."], "caution": "Some of these results are doubtful; see the notes after them.", "structure": {"origin_choice": 2, "cell": {"a": 11.111, "b": 12.814, "c": 16.32}, "sites": [["Rb", "16e", 0.3247, 0.125, 0.125], ["Mo", "16f", 0.125, 0.4032, 0.125], ["As", "16g", 0.125, 0.125, 0.4959], ["O", "32h", 0.029, 0.0623, 0.43], ["O", "32h", 0.0525, 0.0345, 0.7005], ["O", "32h", 0.073, 0.3186, 0.1972]], "relaxed_in": "r²SCAN", "starting_structure": "a measured one from the Crystallography Open Database"}, "values": {"sites": {"Rb": {"Vzz_1e21_V_per_m2": -4.01, "asymmetry": 0.18, "isotope": "87Rb", "quadrupole_coupling_size_MHz": 13.0, "highest_NQR_line_MHz": 6.52}, "Mo": {"Vzz_1e21_V_per_m2": -5.35, "asymmetry": 0.58, "isotope": "95Mo", "quadrupole_coupling_size_MHz": 2.85, "highest_NQR_line_MHz": 0.806}, "As": {"Vzz_1e21_V_per_m2": -8.02, "asymmetry": 0.99, "isotope": "75As", "quadrupole_coupling_size_MHz": 60.3, "highest_NQR_line_MHz": 34.8}, "O1": {"Vzz_1e21_V_per_m2": 12.8, "asymmetry": 0.28, "isotope": "17O", "quadrupole_coupling_size_MHz": 7.95, "highest_NQR_line_MHz": 2.35}, "O2": {"Vzz_1e21_V_per_m2": 13.7, "asymmetry": 0.23, "isotope": "17O", "quadrupole_coupling_size_MHz": 8.47, "highest_NQR_line_MHz": 2.51}, "O3": {"Vzz_1e21_V_per_m2": 6.33, "asymmetry": 0.09, "isotope": "17O", "quadrupole_coupling_size_MHz": 3.92, "highest_NQR_line_MHz": 1.17}}}, "ground_state": {"method": "r²SCAN", "program": "dft", "energy_above_hull_meV_per_atom": 0, "magnetic_order": "none"}, "notes_on_the_results": {"notes": ["By Löwdin's projections, As's p orbital along the axis of Vzz holds 0.66 electrons, and the two across it 0.66 each on average. These counts move charge from anions to cations, so they compare only between sites with like neighbours, and to about 0.03 electron. In our tests an imbalance of under 0.2 electron followed the gradient poorly.", "Where the asymmetry is near 1, Vzz's sign and axis say little."]}, "run_times": {"this_property": ["r²SCAN single point with electric field gradients (36 atoms, 75 k-points): 14 s on 16 vCPUs (AMD EPYC).", "r²SCAN single point (36 atoms, 75 k-points): 22 s on 16 vCPUs (AMD EPYC).", "Together these used 9.6 vCPU-minutes."]}}